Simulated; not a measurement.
{"formula": "YGaO3", "space_group": "P6_3cm", "property": "lattice thermal conductivity", "of": {"temperature_K": 300}, "method": {"name": "the phonons' Boltzmann equation with three-phonon, four-phonon and isotope scattering, and wave-like tunnelling between branches, on forces from r²SCAN", "program": "The DFT code, phono3py 4.13 and FourPhonon 1.3, with our own scripts for the force constants", "known_error": "In our test of r²SCAN near 300 K on 44 crystals that are bonded in three dimensions, it lay typically 13% above single crystals' measured values and 50% above polycrystals', and one in ten was off by a factor of 2."}, "notes": ["The crystal is taken as perfectly ordered, and any mixing of its elements on one kind of site, as in a solid solution, would usually lower the conductivity, and greatly if their masses differ widely.", "The conductivity is a mean over directions, for the perfect lattice as it is at 0 K, whether or not that survives to this temperature.", "The force constants were fitted to the forces in 48 randomly displaced supercells, with Born charges found by perturbation theory with r²SCAN.", "The strongest bonds set the cubic forces' share, which says little of a loosely held atom.", "The carriers' medians are weighted by the heat that each mode carries, and that of the free path needn't be the product of the other two. These medians follow whichever modes still carry the heat, so more scattering can raise them.", "Branches are counted from the lowest at each wavevector.", "The phonons' mesh has 147 wavevectors, and a listed mode's share of the heat is that of all its equivalent wavevectors together. The modes nearest Γ also stand for the longer waves that the mesh misses, so their shares, and those of the lowest frequencies, depend on the mesh.", "Tunnelling between branches is in the conductivity, and is left out of the shares of the heat and of the medians.", "The grains' walls are taken to scatter every phonon. The values by axis within one grain have the bulk crystal's tunnelling.", "An element's sites are numbered in the order in which the structure lists them.", "Wavevectors q are in the reciprocal axes of the conventional cell.", "The remaining notes are on the crystal's structure and ground state.", "A real form can lie above another if it is made at high pressure or temperature. DFT can also misrank two forms, as r²SCAN puts rutile above anatase, and hcp Co above bcc.", "The gap in r²SCAN is typically 20 to 30% too narrow, by our tests."], "caution": "The crystal's structure or ground state is in some doubt; see the notes after the results.", "values": {"conductivity_W_per_m_K": 11, "conductivity_by_axis_W_per_m_K": {"a": 9.5, "b": 9.5, "c": 15}, "isotopically_pure_conductivity_W_per_m_K": 11, "conductivity_in_100_nm_grains_W_per_m_K": 5.8, "conductivity_by_axis_within_one_100_nm_grain_W_per_m_K": {"a": 5.0, "b": 5.0, "c": 7.2}, "frequency_below_which_heat_is_carried_in_100_nm_grains_cm-1": {"50%": 87, "90%": 188}, "percent_of_heat_by_the_lowest_three_branches_in_100_nm_grains": 59, "lattice_thermal_diffusivity_mm2_per_s": 4.3, "isochoric_heat_capacity_MJ_per_m3_K": 2.63, "heat_carriers": {"median_free_path_nm": 100, "median_speed_km_per_s": 3.9, "median_lifetime_ps": 19, "percent_of_heat_capacity_that_carries_half_the_heat": 0.46}, "frequency_below_which_heat_is_carried_cm-1": {"50%": 66, "90%": 144}, "percent_of_heat_by_frequency_cm-1": {"0 to 40": 17, "40 to 60": 28, "60 to 80": 18, "80 to 100": 21, "100 to 120": 4, "120 to 140": 2, "140 to 160": 3, "160 to 180": 2, "180 to 200": 2, "over 200": 4}, "percent_of_heat_by_branch": {"1": 23, "2": 33, "3": 17, "4": 4, "5": 11, "6": 0, "7 to 90": 12}, "modes_that_carry_the_most_heat": [{"branch": 2, "at": "q = (1/7, 0, 0)", "equivalent_wavevectors": 6, "frequency_cm-1": 40, "speed_km_per_s": 4.2, "lifetime_ps": 85, "percent_of_heat": 11.4}, {"branch": 5, "at": "q = (1/7, 0, 1/3)", "equivalent_wavevectors": 12, "frequency_cm-1": 98, "speed_km_per_s": 7.0, "lifetime_ps": 16, "percent_of_heat": 11.0}, {"branch": 2, "at": "q = (1/7, 0, 1/3)", "equivalent_wavevectors": 12, "frequency_cm-1": 52, "speed_km_per_s": 3.9, "lifetime_ps": 36, "percent_of_heat": 7.8}, {"branch": 3, "at": "q = (1/7, 0, 0)", "equivalent_wavevectors": 6, "frequency_cm-1": 59, "speed_km_per_s": 6.3, "lifetime_ps": 20, "percent_of_heat": 5.8}, {"branch": 1, "at": "q = (1/7, 0, 0)", "equivalent_wavevectors": 6, "frequency_cm-1": 31, "speed_km_per_s": 3.5, "lifetime_ps": 63, "percent_of_heat": 5.7}, {"branch": 3, "at": "q = (0, 0, 1/3)", "equivalent_wavevectors": 2, "frequency_cm-1": 71, "speed_km_per_s": 7.3, "lifetime_ps": 30, "percent_of_heat": 5.1}, {"branch": 1, "at": "q = (0, 0, 1/3)", "equivalent_wavevectors": 2, "frequency_cm-1": 42, "speed_km_per_s": 4.2, "lifetime_ps": 76, "percent_of_heat": 4.2}, {"branch": 2, "at": "q = (0, 0, 1/3)", "equivalent_wavevectors": 2, "frequency_cm-1": 42, "speed_km_per_s": 4.2, "lifetime_ps": 76, "percent_of_heat": 4.2}], "heat_capacity_weighted_anharmonic_linewidth_percent_of_frequency": 2.8, "cubic_forces_at_classical_thermal_displacements_percent_of_harmonic": 15, "four_phonon_percent_of_heat_carrying_phonons_scattering": 4, "tunnelling_percent_of_conductivity": 7}, "structure": {"cell": {"a": 6.052, "c": 11.622}, "sites": [["Y", "2a", 0, 0, 0], ["Y", "4b", "1/3", "2/3", 0.0409], ["Ga", "6c", 0.3343, 0, 0.2743], ["O", "2a", 0, 0, 0.2957], ["O", "4b", "1/3", "2/3", 0.2566], ["O", "6c", 0.3071, 0, 0.1124], ["O", "6c", 0.3591, 0, 0.4353]], "relaxed_in": "r²SCAN", "starting_structure": "a calculated one from the Materials Project"}, "ground_state": {"method": "r²SCAN", "program": "dft", "energy_above_hull_meV_per_atom": 38, "magnetic_order": "none"}, "notes_on_the_results": {"notes": ["The conductivity would be 4% higher without four-phonon scattering, and unchanged in the relaxation-time approximation.", "Our own correction for the longest sound waves, which phono3py's mesh samples poorly, gives 22% of the conductivity.", "Tunnelling isn't calculated again for the mean values without four-phonon scattering, with one isotope of each element and in grains, but is held at 0.77 W/(m K).", "By the fitted force constants, the lowest optical mode at Γ is 103 cm⁻¹, moving the atoms mostly perpendicular to c, with 74% of its kinetic energy on Y (50% on Y2 and 24% on Y1), 15% on O and 11% on Ga; and the lowest mode of the waves that double the cell, at A, is 61 cm⁻¹, moving the atoms mostly perpendicular to c, with 46% of its kinetic energy on Y (31% on Y2 and 15% on Y1), 34% on Ga and 20% on O.", "A separate calculation of its harmonic spectrum, by frozen waves, found no imaginary mode at its own wavevectors.", "The remaining notes are on the crystal's structure and ground state.", "Another structure of this formula, one built by analogy in space group Pnma, lies 7 meV per atom below the crystal."]}, "run_times": {"this_property": ["Drawing of randomly displaced supercells: 2 s on 4 vCPUs (AMD EPYC).", "r²SCAN single point, 50 runs: from 11 s (90 atoms, 2 k-points) to 4.3 min (120 atoms, 4 k-points) on 4 vCPUs, summing to 48 min.", "r²SCAN single point, 2 runs (150 atoms, 4 k-points): 3 s each on one H100 GPU.", "r²SCAN DFPT permittivity and Born charges with their ground state (30 atoms, 32 k-points, further k-points of its own for the field's response): 99 s on 4 vCPUs (Intel Xeon 6975P-C).", "phono3py and FourPhonon, phonon Boltzmann transport with three-phonon scattering and randomly sampled four-phonon processes, after a fit of force constants to given forces (30 atoms, 147 three-phonon q-points): 6.8 min on 16 vCPUs (AMD EPYC).", "Together these used 5.1 vCPU-hours and 6 s of an H100."]}}